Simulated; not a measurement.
{"formula": "Ba6Pd2Cu", "space_group": "C2/m", "property": "relaxed structure and formation energy", "method": {"name": "r²SCAN+rVV10", "program": "dft", "known_error": "On layered crystals in our tests, it missed measured formation enthalpies by 0.08 eV per atom and volumes by 1.9% on average. Its competing phases and elements may have used any of our builds. Put on one zero, their energies agreed within 0.13 meV per atom in nine of ten, but about one magnetic run in fifty ended in another state."}, "notes": ["A learned potential took the relaxation's first steps, and DFT finished it. No distortion of lower symmetry was looked for, except any that an order of spins or orbitals brings, so the crystal may be unstable against one.", "The hull is built from a list of measured and predicted phases of these elements, in the same method. Most of those were relaxed by a learned potential and then loosely by DFT, which in a few left the potential's cell as it was.", "In our tests the cohesive energies of 22 transition metals missed by 0.4 eV per atom on average, and a compound carries its elements' errors in proportion.", "The states at the Fermi level are averaged over about 0.1 eV.", "A label such as Ba1 counts that element's sites, in the structure's order.", "The formation energy is relative to bcc Ba, fcc Pd (ferromagnetic in r²SCAN+rVV10, unlike the real metal; the moments lower that metal by about 10 meV per Pd atom) and fcc Cu.", "Our list of phases has no other structure of this formula, so none was compared."], "caution": "Some of these results are doubtful; see the notes after them.", "structure": {"cell": {"a": 19.697, "b": 4.612, "c": 9.033, "beta": 101.29}, "sites": [["Ba", "4i", 0.1661, 0, 0.095], ["Ba", "4i", 0.1698, 0, 0.5737], ["Ba", "4i", 0.4955, 0, 0.7522], ["Pd", "4i", 0.3337, 0, 0.6678], ["Cu", "2a", 0, 0, 0]], "relaxed_in": "r²SCAN+rVV10", "before_relaxation": {"source": "a calculated one from the Alexandria database", "space_group": "C2/m", "cell": {"a": 20.123, "b": 4.689, "c": 9.243, "beta": 101.88}, "sites": [["Ba", "4i", 0.1651, 0, 0.0969], ["Ba", "4i", 0.1704, 0, 0.5716], ["Ba", "4i", 0.4947, 0, 0.7553], ["Pd", "4i", 0.3337, 0, 0.668], ["Cu", "2a", 0, 0, 0]]}}, "values": {"formation_energy_eV_per_atom": -0.245, "energy_above_hull_meV_per_atom": 40, "cohesive_energy_eV_per_atom": 3.18, "band_gap_eV": 0.0, "states_at_fermi_level_per_eV_per_atom": 0.75, "unenhanced_sommerfeld_coefficient_mJ_per_K2_per_mol_of_atoms": 1.77, "density_g_per_cm3": 4.54, "volume_Å3_per_atom": 44.71, "magnetic_order": "ferromagnetic", "kind_of_order_is_decided_in_this_method": false, "net_moment_μB_per_formula_unit": 0.6, "dimensions_of_bonding": 2, "is_polar": false, "nearest_neighbours_Å": {"Ba–Pd": 3.13, "Ba–Cu": 3.2}, "neighbours": {"Ba1": "2 Pd at 3.15 Å and 1 Cu at 3.22 Å", "Ba2": "3 Pd at 3.17 Å", "Ba3": "1 Pd at 3.13 Å and 2 Cu at 3.20 Å", "Pd": "6 Ba (1 at 3.13, 2 at 3.15 and 3 at 3.17 Å) [octahedron, angles 86 to 94°]", "Cu": "6 Ba (4 at 3.20 and 2 at 3.22 Å) [octahedron, angles 86 to 94°]"}, "lowest_mixture_of_other_formulas": [{"formula": "Ba10Pd3", "space_group": "C2", "share_of_atoms": 0.694, "formation_energy_eV_per_atom": -0.3, "structure_is_from": "our own calculations"}, {"formula": "Ba2Pd", "space_group": "R3m", "share_of_atoms": 0.186, "formation_energy_eV_per_atom": -0.415, "structure_is_from": "OQMD"}, {"formula": "BaCu13", "space_group": "Fm-3c", "share_of_atoms": 0.12, "formation_energy_eV_per_atom": -0.004, "structure_is_from": "the Materials Project"}], "energy_above_that_mixture_meV_per_atom": 40}, "notes_on_the_results": {"notes": ["The strongest bonds, judged by their lengths, form layers, and the shortest contact between those is Ba–Ba at 4.60 Å.", "The relaxed crystal is itself among the listed phases, one from Alexandria.", "The magnetic order is undecided, since no order with opposed spins was tried. DFT often gives a metal weak moments that the real one lacks, so this one's may not be real.", "The Ba–Ba contact of 4.60 Å isn't counted as a bond, but is at most 5% longer than the bonds in Ba metal, so the crystal's bonding may well be three-dimensional after all."]}, "run_times": {"relaxation_and_ground_state": ["The learned potential PET-MAD, first guess at the structure, which DFT may not use (9 atoms): 16 s on 4 vCPUs (AMD EPYC).", "r²SCAN+rVV10 single point, 2 runs (9 atoms): 16 s (96 k-points, light settings) and 22 s (24 k-points, spin-polarised) on 4 vCPUs (AMD EPYC).", "r²SCAN+rVV10 single point, 2 runs (9 atoms, 96 k-points, spin-polarised, light settings): 13 to 17 s each on 16 vCPUs (AMD EPYC).", "r²SCAN+rVV10 relaxation, 4 runs (9 atoms): from 22 s (96 k-points, 6 steps) to 48 s (240 k-points, spin-polarised, 2 steps) on 16 vCPUs (AMD EPYC), summing to 2.3 min.", "r²SCAN+rVV10 single point with band energies (9 atoms, 240 k-points, bands at 182 k-points, spin-polarised): 44 s on 16 vCPUs (AMD EPYC).", "Together these used 61 vCPU-minutes."]}}